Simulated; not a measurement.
{"formula": "AgCrZrS4", "space_group": "Cm", "property": "refractive index and optical absorption", "method": {"name": "r²SCAN by independent particles, moved to HSE06's gap, without excitons, local fields, phonons or spin–orbit coupling", "program": "dft", "known_error": "We have no test on magnets, and in our tests on 54 other crystals with direct gaps over 1.2 eV, it missed the refractive index measured below the gap by 3% on average."}, "notes": ["In a magnet one shift for all transitions is crude, and those within an ion's own shell, which colour many such crystals, are missing.", "HSE06 can open a false gap in a magnetic chalcogenide, pnictide or intermetallic compound of V, Cr, Fe, Co or Ni that is really a metal, or make a real gap far too wide: in one of our tests three times the measured one.", "The onsets share the error of HSE06's gap. In our tests on 44 magnetic insulators of 3d metals, HSE06 missed the measured gap, mostly an edge of absorption, by 0.7 eV on average, and was usually too wide.", "The remaining notes are on the crystal's structure and ground state.", "r²SCAN can choose the wrong magnetic order, or give one to a crystal that really has none."], "caution": "Some of these results are doubtful; see the notes after them.", "structure": {"cell": {"a": 14.326, "b": 3.622, "c": 6.151, "beta": 116.84}, "sites": [["Ag", "2a", 0, 0, 0], ["Cr", "2a", 0.2551, 0, 0.2887], ["Zr", "2a", 0.7476, 0, 0.7628], ["S", "2a", 0.1347, 0, 0.4777], ["S", "2a", 0.3605, 0, 0.0692], ["S", "2a", 0.6476, 0, 0.0212], ["S", "2a", 0.8624, 0, 0.5465]], "relaxed_in": "r²SCAN", "starting_structure": "a calculated one from the Materials Project"}, "values": {"refractive_index_at_long_wavelengths": 3.01, "electronic_permittivity": 9.06, "refractive_index_at_589_nm": 3.73, "refractive_index_at_589_nm_by_polarisation": {"nearly perpendicular to the bc plane": 3.29, "at 5° from c": 3.84, "along b": 4.02}, "birefringence_at_long_wavelengths": 0.21, "birefringence_at_589_nm": 0.721, "abbe_number": null, "onset_of_direct_absorption_at_1_per_μm_eV": 1.63, "onset_above_band_gap_eV": 0.12, "onset_of_direct_absorption_at_10_per_μm_eV": 2.22, "direct_absorption_at_589_nm_per_μm": 8.7, "efficiency_of_an_ideal_solar_cell_0.5_μm_thick_by_direct_absorption_percent": 26.3}, "ground_state": {"method": "r²SCAN", "program": "dft", "energy_above_hull_meV_per_atom": 32, "magnetic_order": "antiferromagnetic"}, "notes_on_the_results": {"notes": ["Every transition is moved up by 0.52 eV, which makes the least direct gap 1.61 eV, as in HSE06. The band gap in HSE06 is 1.51 eV, and without phonons nothing is absorbed between the two.", "The transition across r²SCAN's least direct gap is weak: its Kane energy 2|p|²/m is 0.40 eV, as a mean over polarisations. The first transition at that point whose mean Kane energy is 1 eV or more lies 2.11 eV higher.", "Some polarisation reaches 1 per μm at 1.61 eV, and at 1.92 eV all of them do, a spread of 0.31 eV. The first polarisation lies at 44° from c and the last at 24° from a, 84° apart.", "Up to 9 eV, the mean ε₂, smoothed by 0.1 eV, has peaks of 9.6 at 3.0 eV and 7.7 at 6.0 eV.", "Light of 589 nm lies above the direct gap, so the index there is the real part of a complex one, which we haven't tested and which can change fast with the wavelength. The mean index rises by 0.0307 from 656 to 486 nm, for an Abbe number of 89.0, which doesn't count, since the crystal absorbs at or near those wavelengths.", "Sunlight (AM1.5G) offers 28.7 mA/cm² above the band gap of 1.51 eV, of which a film 500 nm thick on a mirror, with no reflection at its front, absorbs 23.7 by direct transitions. With only the radiative loss of a perfect absorber with that gap, a film's efficiency would be 26.3%.", "The remaining notes are on the crystal's structure and ground state.", "Another structure of this formula, one from the Materials Project in space group Imma, lies 26 meV per atom below the crystal.", "Without a U, the gap in r²SCAN of a compound with moments on an open d shell can be several times too narrow."]}, "run_times": {"this_property": ["HSE06 single point with band energies (14 atoms, 36 k-points, bands at 6 k-points, spin-polarised): 42 s on 16 vCPUs (AMD EPYC).", "r²SCAN single point with independent-particle optics (14 atoms, 180 k-points, 144 bands, k·p interpolation between the k-points, spin-polarised): 98 s on 16 vCPUs (AMD EPYC).", "r²SCAN single point with independent-particle optics (14 atoms, 180 k-points, 1 k-point for the optics, 41 empty bands, spin-polarised): 44 s on 16 vCPUs (AMD EPYC).", "Together these used 49 vCPU-minutes."]}}